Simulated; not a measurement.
{"subject": "Diffusion of one Ru adatom on Cu(111) under 3% of biaxial compression", "series": ["Adatoms on Cu(111) under 3% of biaxial compression, in which the adatom changes", "Ru adatoms on Cu(111), under strain, in which the biaxial strain changes"], "substrate": "The cell has Cu₆₄ and one adatom, in 9.77 × 9.77 Å at 60°, and is 21.7 Å high. It was cut from the fcc crystal (a = 3.561 Å in r²SCAN+rVV10), with close-packed rows along x, and its lowest 32 atoms are held. The clean slab was relaxed in each semilocal method, also from one random shake, which found nothing lower by over 0.02 eV. No other reconstruction was tried, whatever the real face does.", "method": {"r²SCAN+rVV10": "Plane-wave PAW in the DFT code, with a cutoff of 450 eV (the middle of a smooth one), 3 × 3 k-points centred on Γ, Gaussian smearing of 0.15 eV extrapolated to zero, and a dipole correction. Spin is collinear, with a free moment. Each site and saddle is converged to 0.03 eV/Å on DFT's own forces, and each saddle's DFT curvature along its path is negative or nearly zero, unless a doubt says otherwise. Forces had an SCF tolerance of 1e-6 eV an atom, which is looser than the default. Each energy had the default, and the program's search for lower electronic states.", "PBEsol": "Converged in the same way at its own lattice constant (+0.1%), with a cutoff of 420 eV. Its points began at r²SCAN+rVV10's, and it had no search of its own for other sites or paths.", "RPBE": "Converged in the same way at its own lattice constant (+3.2%), with a cutoff of 420 eV. Its points began at r²SCAN+rVV10's, and it had no search of its own for other sites or paths.", "search": "The learned potential PET-MAD-S v1.6.0 and then PET-OMat-S v1.0.0, corrected to this case's 15 r²SCAN+rVV10 points, proposed the structures. From 6 unlike places it found 3 sites and traced 2 paths between sites, and 6 exchanges with one surface atom, of which DFT followed the lowest if it came within about 0.6 eV of the hops. Every energy here is DFT's, but which sites a saddle joins, and the stability of each point in other directions, rest on that corrected potential. An exchange that DFT didn't follow can still end far below the adatom's lowest site.", "left_out": "The energies have no zero-point or thermal part, and no spin–orbit coupling. The cell is neutral, and the surface has no defects but those named."}, "known_errors": ["No measurement on a strained, capped, alloyed or partly covered metal was compared. Against 87 measured barriers on flat faces, mostly of metals, r²SCAN+rVV10's median error is 26% (0.08 eV), more often too high than too low, which misses our mark of 20%. Between cases that share an adatom or a substrate and differ by over 0.1 eV, it has the right order in 169 of 186 pairs, with a mean error of 47% of the mean difference. The measurements have errors too, and those of different laboratories sometimes differ severalfold. On the 67 that all three have, the median errors are 25% in r²SCAN+rVV10, 26% in PBEsol and 19% in RPBE.", "Against 26 measured adsorption energies of metal atoms, nearly all on metals, r²SCAN+rVV10's median error is 26% (0.53 eV; always guessing the measured median gives 15%), and it binds too strongly in 21. That misses our mark of 10%.", "A harder search from other starts, begun on another potential, was made for 24 random cases of this sort. It changed none of 31 barriers by over 0.03 eV, and 2 more had a value in only one of the searches. Rearranged structures are only met by chance, and it met one over 0.1 eV below the usual search's lowest in 1 of those cases. In one its lowest site was 1.6 eV (20%) higher.", "In 15 random cases on flat metals, two more layers with a finer k-mesh and more vacuum changed barriers by a mean of 0.01 eV (2% of their mean size) and at most 0.03 eV, and adsorption energies by a mean of 0.04 eV (1% or less of their mean size) and at most 0.14 eV. In 1 case the larger cell gave no barrier. In one more the two cells' lowest sites were unlike structures, 2.8 eV apart.", "In 11 random cases on flat metals, a wider cell changed barriers by a mean of 0.01 eV (3% of their mean size) and at most 0.07 eV, and adsorption energies by a mean of 0.04 eV (1% of their mean size) and at most 0.11 eV. In one more the two cells' lowest sites were unlike structures, 1.1 eV apart."], "meanings": "An adsorption energy is from the clean slab and the free atom, and is negative where the atom binds. A barrier for hopping is the highest saddle on the lowest route that was found from the adatom's lowest site to a copy of it, less that site's energy. A structure counts as rearranged, and not as a site, if an atom of the slab has left its place, or if the adatom lies over 2 Å below where it would touch the slab from above (by covalent radii).", "energies_eV": {"barrier for hopping, in the easiest direction": {"r²SCAN+rVV10": 0.013, "PBEsol": 0.039, "RPBE": 0.036}, "adsorption energy": {"r²SCAN+rVV10": -3.452, "PBEsol": -3.9, "RPBE": -2.701}}, "agreement_between_methods": ["The barrier for hopping spans 0.026 eV among these 3 methods, or 89% of their mean size.", "The adsorption energy spans 1.199 eV among these 3 methods, or 36% of their mean size.", "They agree on the sign of each energy that more than one of them gives."], "rates_per_second": {"about": "At 25, 100, 250 and 400 °C, for crossing one copy of that saddle from the site that its barrier counts from, by transition-state theory with no tunnelling or recrossing. Every method takes r²SCAN+rVV10's prefactors, which treat the adatom alone, on a held slab, as a quantum harmonic oscillator. The prefactors haven't been checked against measurements, and an error of 0.1 eV in a barrier changes a rate 49-fold at 25 °C and 5.6-fold at 400 °C.", "hopping, in the easiest direction": {"prefactor": "1.6e12, 1.6e12, 1.5e12, 1.5e12 (from vibrations of 1.2, 2.9 and 5.2 THz at the site, and 2.3 and 5.0 THz across the saddle)", "note": "The barrier is under 3 kT from 25 °C in r²SCAN+rVV10, PBEsol and RPBE. The motion is then no longer by separate hops, and the rate is only a scale.", "r²SCAN+rVV10": "9.4e11, 1.0e12, 1.2e12, 1.2e12", "PBEsol": "3.4e11, 4.6e11, 6.5e11, 7.9e11", "RPBE": "3.8e11, 5.1e11, 7.0e11, 8.3e11", "fastest_over_slowest": "2.8, 2.2, 1.8, 1.6"}}, "routes_in_r²SCAN+rVV10": {"barrier for hopping, in the easiest direction": "Routes of this height span the whole plane. On the corrected potential one of them has 4 moves, of 0.8, 0.7, 0.6 and 0.6 Å, and advances by (1.2, 2.1) Å."}, "sites_and_saddles_in_r²SCAN+rVV10": {"lowest site": {"place": "a bridge", "nearest_neighbours_A": "2 Cu at 2.39, 1 Cu at 2.68, 1 Cu at 2.75", "height_over_the_clean_slab's_outermost_atom_A": 1.88, "most_displaced_atom_of_the_slab": "Cu, by 0.15 Å", "adatom's_Bader_charge_e": 0.11, "adatom's_Hirshfeld_moment_muB": 2.51, "cell's_moment_muB": 2.62, "change_in_the_work_function_eV": -0.7, "atoms_around_the_adatom_A": "Ru 0.00 0.00 0.00; Cu 1.30 -0.07 -2.00; Cu -1.30 -0.07 -2.00; Cu 0.00 2.01 -1.77; Cu 0.00 -2.14 -1.74; Cu 2.45 2.06 -1.86; Cu -2.45 2.06 -1.86; Cu 2.45 -2.19 -1.86; Cu -2.46 -2.19 -1.86; Cu 0.00 -0.77 -4.00; Cu 3.69 -0.07 -1.89; Cu -3.69 -0.07 -1.89"}, "saddle of the hop": {"energy_over_the_lowest_site_eV": 0.013, "place": "an hcp hollow (above an atom of the second layer)", "nearest_neighbours_A": "2 Cu at 2.42, 1 Cu at 2.48", "height_over_the_clean_slab's_outermost_atom_A": 1.91, "most_displaced_atom_of_the_slab": "Cu, by 0.09 Å", "adatom's_Bader_charge_e": 0.14, "adatom's_Hirshfeld_moment_muB": 2.6, "cell's_moment_muB": 2.75, "change_in_the_work_function_eV": -0.73, "adatom's_rough_share_of_the_motion_along_the_path": 0.8, "atoms_around_the_adatom_A": "Ru 0.00 0.00 0.00; Cu -1.27 0.58 -1.98; Cu 1.27 0.58 -1.98; Cu 0.00 -1.58 -1.91; Cu 0.00 2.66 -1.85; Cu -2.44 -1.55 -1.87; Cu 2.44 -1.55 -1.87; Cu 0.00 -0.15 -4.03; Cu -2.45 2.69 -1.91; Cu 2.45 2.69 -1.91; Cu -3.68 0.56 -1.91; Cu 3.68 0.56 -1.91"}}, "clean_surface": {"work_function_eV": {"r²SCAN+rVV10": 5.09, "PBEsol": 5.06, "RPBE": 4.65}, "top_layer's_d_band_centre_from_the_Fermi_level_eV": {"r²SCAN+rVV10": {"Cu": -2.75}}}, "free_atom": {"moment_muB": {"r²SCAN+rVV10": 4.0, "PBEsol": 4.0, "RPBE": 4.0}}, "run_times": ["r²SCAN+rVV10 relaxation of a bulk metal in the DFT code (1 atoms): 8 s on 8 vCPUs (AMD EPYC).", "r²SCAN+rVV10 relaxation of a clean slab (64 atoms): 264 s on 16 vCPUs (AMD EPYC).", "search for sites and paths on the learned potential PET-MAD-S v1.6.0 (65 atoms): 247 s on 8 vCPUs (Intel Xeon).", "r²SCAN+rVV10 single points that steer the search in the DFT code, 3 runs (65 atoms): 117 to 1,060 s each on 16 vCPUs (AMD EPYC, Intel Xeon Platinum 8488C).", "search for sites and paths on the learned potential PET-OMat-S v1.0.0, corrected to the DFT points so far, 3 runs (65 atoms): 74 to 278 s each on 8 vCPUs (AMD EPYC).", "r²SCAN+rVV10 points that settle a minimum, and its search for lower states, in the DFT code, 2 runs (65 atoms): 587 to 588 s each on 16 vCPUs (AMD EPYC 9755, Intel Xeon).", "r²SCAN+rVV10 points that settle a saddle, and its search for lower states, in the DFT code, 2 runs (65 atoms): 904 to 1,128 s each on 16 vCPUs (AMD EPYC 9755, Intel Xeon).", "r²SCAN+rVV10 single point of a clean slab, with the search for lower states, in the DFT code (64 atoms): 266 s on 16 vCPUs (AMD EPYC).", "r²SCAN+rVV10 states of a free atom in the DFT code (1 atoms): 40 s on 8 vCPUs (AMD EPYC).", "r²SCAN+rVV10 single points for the adatom's vibrations in the DFT code, 2 runs (65 atoms): 356 to 931 s each on 16 vCPUs (AMD EPYC, AMD EPYC 9755).", "PBEsol relaxation of a bulk metal in the DFT code (1 atoms): 7 s on 8 vCPUs (AMD EPYC).", "PBEsol relaxation of a clean slab, 2 runs (64 atoms): 10 to 132 s each on 16 vCPUs (AMD EPYC).", "PBEsol single point of a clean slab, with the search for lower states, in the DFT code (64 atoms): 185 s on 16 vCPUs (AMD EPYC).", "PBEsol states of a free atom in the DFT code (1 atoms): 14 s on 8 vCPUs (AMD EPYC).", "PBEsol points that settle a minimum, and its search for lower states, in the DFT code, 2 runs (65 atoms): 200 to 261 s each on 16 vCPUs (AMD EPYC).", "PBEsol points that settle a saddle, and its search for lower states, in the DFT code, 2 runs (65 atoms): 440 to 720 s each on 16 vCPUs (AMD EPYC 9755, Intel Xeon).", "RPBE relaxation of a bulk metal in the DFT code (1 atoms): 6 s on 8 vCPUs (AMD EPYC).", "RPBE relaxation of a clean slab, 2 runs (64 atoms): 21 to 143 s each on 16 vCPUs (AMD EPYC).", "RPBE single point of a clean slab, with the search for lower states, in the DFT code (64 atoms): 202 s on 16 vCPUs (AMD EPYC).", "RPBE states of a free atom in the DFT code (1 atoms): 16 s on 8 vCPUs (AMD EPYC).", "RPBE points that settle a minimum, and its search for lower states, in the DFT code, 2 runs (65 atoms): 496 to 508 s each on 16 vCPUs (Intel Xeon).", "RPBE points that settle a saddle, and its search for lower states, in the DFT code, 2 runs (65 atoms): 497 to 578 s each on 16 vCPUs (AMD EPYC, Intel Xeon)."]}